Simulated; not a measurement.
{"formula": "Sr4Sb2O", "space_group": "I4/mmm", "property": "band gap", "method": {"name": "HSE06, without phonons or spin–orbit coupling, but for the values that name the coupling", "program": "dft", "known_error": "In our tests on 150 semiconductors to which it gave 1 to 4 eV, HSE06 missed the measured gap by 0.3 eV on average, and was up to about 1 eV too narrow in ionic ones."}, "notes": ["The change that spin–orbit coupling makes to the gap is from HSE06 made self-consistent with it.", "In our tests on 16 gaps under 4 eV, HSE06 with the coupling was 0.2 eV narrower than measured on average, and it can be 1 eV narrower in an ionic crystal.", "Coordinates of k are in the reciprocal axes of the conventional cell."], "structure": {"cell": {"a": 4.957, "c": 17.209}, "sites": [["Sr", "4c", 0, 0.5, 0], ["Sr", "4e", 0, 0, 0.1681], ["Sb", "4e", 0, 0, 0.362], ["O", "2a", 0, 0, 0]], "relaxed_in": "r²SCAN+rVV10", "starting_structure": "a calculated one from the Materials Project"}, "values": {"band_gap_eV": 1.54, "gap_type": "indirect", "valence_top_at": "Γ", "conduction_bottom_at": "zone-boundary point k = (0, 0, 1)", "least_direct_gap_eV": 1.69, "least_direct_gap_at": "zone-boundary point k = (0, 0, 1)", "band_gap_with_spin_orbit_eV": 1.35, "least_direct_gap_with_spin_orbit_eV": 1.49}, "ground_state": {"method": "r²SCAN+rVV10", "program": "dft", "energy_above_hull_meV_per_atom": 0, "band_gap_eV": 1.29, "band_gap_with_spin_orbit_eV": 1.12, "magnetic_order": "none"}, "run_times": {"this_property": ["HSE06 single point (7 atoms, 64 k-points): 8 s on 16 vCPUs (AMD EPYC).", "HSE06 single point with band energies (7 atoms, 25 k-points, bands at 1 k-point): 13 s on 16 vCPUs (AMD EPYC).", "HSE06+SOC single point with band energies (7 atoms, 25 k-points, bands at 1 k-point): 62 s on 16 vCPUs (AMD EPYC).", "Together these used 22 vCPU-minutes."]}}